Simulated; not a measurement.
{"formula": "C14H14CdN2O5", "space_group": "P-1", "property": "band gap under pressure", "method": {"name": "r²SCAN+rVV10, from cells of slightly less and more volume with the shape and atoms relaxed, at 0 K", "program": "dft", "known_error": "In our tests of r²SCAN on nine mostly stiff crystals without moments, the gap's dE/d ln V was on average 1.0 eV from the measured one and its dE/dP 7 meV per GPa, though a soft crystal's error per GPa can be many times that."}, "notes": ["Its molecules, chains or layers are only weakly bound to one another, so the modulus, and any slope per GPa, is rough.", "The remaining notes are on the crystal's structure and ground state.", "The gap in r²SCAN+rVV10 is typically 20 to 30% too narrow, by our tests."], "structure": {"cell": {"a": 7.168, "b": 8.075, "c": 12.643, "alpha": 111.23, "beta": 91.48, "gamma": 96.65}, "sites": [["N", "2i", 0.1544, 0.2989, 0.1402], ["N", "2i", 0.2824, 0.6648, 0.3842], ["H", "2i", 0.0506, 0.1819, 0.2515], ["H", "2i", 0.0969, 0.561, 0.4724], ["H", "2i", 0.1177, 0.2122, 0.5495], ["H", "2i", 0.167, 0.0092, 0.4483], ["H", "2i", 0.218, 0.5787, 0.9511], ["H", "2i", 0.212, 0.0561, 0.5962], ["H", "2i", 0.2663, 0.3936, 0.0212], ["H", "2i", 0.255, 0.0934, 0.801], ["H", "2i", 0.3154, 0.5614, 0.8357], ["H", "2i", 0.2939, 0.8412, 0.9577], ["H", "2i", 0.3608, 0.2026, 0.3558], ["H", "2i", 0.4324, -0.0261, 0.8272], ["H", "2i", 0.4714, 0.2124, 0.8722], ["H", "2i", 0.4878, 0.7732, 0.3075], ["Cd", "2i", 0.0497, 0.5712, 0.2337], ["C", "2i", 0.1209, 0.1598, 0.1735], ["C", "2i", 0.1352, 0.8419, 0.1533], ["C", "2i", 0.1717, 0.9924, 0.1111], ["C", "2i", 0.2167, 0.1134, 0.5302], ["C", "2i", 0.2391, 0.2768, 0.044], ["C", "2i", 0.2372, 0.6287, 0.4761], ["C", "2i", 0.2547, 0.9701, 0.0093], ["C", "2i", 0.2885, 0.1135, 0.9731], ["C", "2i", 0.3005, 0.6214, 0.6694], ["C", "2i", 0.3613, 0.6738, 0.5715], ["C", "2i", 0.368, 0.0964, 0.862], ["C", "2i", 0.4094, 0.2018, 0.5249], ["C", "2i", 0.4556, 0.747, 0.3839], ["C", "2i", 0.4602, 0.2394, 0.4294], ["O", "2i", 0.066, 0.8719, 0.2481], ["O", "2i", 0.1329, 0.5427, 0.6575], ["O", "2i", 0.1757, 0.6883, 0.0932], ["O", "2i", 0.2337, 0.4949, 0.8741], ["O", "2i", 0.4163, 0.6564, 0.7527]], "relaxed_in": "r²SCAN+rVV10", "starting_structure": "a measured one from the Crystallography Open Database"}, "values": {"gap_slope_with_pressure_meV_per_GPa": -72.9, "gap_slope_with_log_volume_eV": 1.02, "least_direct_gap_slope_with_log_volume_eV": 1.02, "hydrostatic_bulk_modulus_GPa": 14.0}, "ground_state": {"method": "r²SCAN+rVV10", "program": "dft", "energy_above_hull_meV_per_atom": 149, "band_gap_eV": 3.54, "magnetic_order": "none"}, "notes_on_the_results": {"notes": ["With 2% less and more volume (steps of 0.02 in ln V), and the shape and atoms relaxed, the pressure changes by +0.30 and −0.26 GPa, which is a bulk modulus of 14.0 GPa. Each 1% of volume changes a by 0.51%, b by 0.08% and c by 0.19%, and the angles too.", "The r²SCAN+rVV10 gap changes by −20 meV when squeezed and by +20 meV when stretched, so dE/d ln V is 1.02 eV and dE/dP is −72.9 meV per GPa.", "The gap stays direct, so the least direct gap has nearly the same slope.", "The remaining notes are on the crystal's structure and ground state.", "Its volume ends 7% smaller than in the measured structure from which it began. The calculation leaves out thermal and zero-point expansion."]}, "run_times": {"this_property": ["r²SCAN+rVV10 relaxation in a fixed cell, 11 runs (72 atoms, 72 k-points): from 43 s (5 steps) to 4.9 min (10 steps) on 16 vCPUs, summing to 24 min.", "r²SCAN+rVV10 single point with band energies, 3 runs (72 atoms, 18 k-points, bands at 36 k-points): 11 to 29 s each on 16 vCPUs, summing to 52 s.", "Together these used 6.8 vCPU-hours."]}}